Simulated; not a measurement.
{"formula": "SrS2O6", "space_group": "R3", "property": "band gap under pressure", "method": {"name": "r²SCAN+rVV10, from cells of slightly less and more volume with the shape and atoms relaxed, at 0 K", "program": "dft", "known_error": "In our tests of r²SCAN on nine mostly stiff crystals without moments, the gap's dE/d ln V was on average 1.0 eV from the measured one and its dE/dP 7 meV per GPa, though a soft crystal's error per GPa can be many times that."}, "notes": ["Its molecules, chains or layers are only weakly bound to one another, so the modulus, and any slope per GPa, is rough.", "The remaining notes are on the crystal's structure and ground state.", "The gap in r²SCAN+rVV10 is typically 20 to 30% too narrow, by our tests."], "caution": "Some of these results are doubtful; see the notes after them.", "values": {"gap_slope_with_pressure_meV_per_GPa": -72.8, "gap_slope_with_log_volume_eV": 0.64, "least_direct_gap_slope_with_log_volume_eV": -0.2, "hydrostatic_bulk_modulus_GPa": 8.8}, "structure": {"cell": {"a": 5.883, "c": 16.484}, "sites": [["Sr", "3a", 0, 0, 0], ["S", "3a", 0, 0, 0.2676], ["S", "3a", 0, 0, 0.3981], ["O", "9b", 0.1297, 0.4009, 0.0859], ["O", "9b", 0.1393, 0.7419, 0.9128]], "relaxed_in": "r²SCAN+rVV10", "starting_structure": "a calculated one from the Alexandria database"}, "ground_state": {"method": "r²SCAN+rVV10", "program": "dft", "energy_above_hull_meV_per_atom": 138, "band_gap_eV": 5.9, "magnetic_order": "none"}, "notes_on_the_results": {"notes": ["With 2% less and more volume (steps of 0.02 in ln V), and the shape and atoms relaxed, the pressure changes by +0.19 and −0.16 GPa, which is a bulk modulus of 8.8 GPa. Each 1% of volume changes a by 0.18% and c by 0.64%.", "The r²SCAN+rVV10 gap changes by −13 meV when squeezed and by +12 meV when stretched, so dE/d ln V is 0.64 eV and dE/dP is −72.8 meV per GPa.", "The least direct gap changes by +6 meV when squeezed and by −2 meV when stretched, so its dE/d ln V is −0.20 eV and its dE/dP is 22.6 meV per GPa. The two sides differ, so that slope is rough.", "A slope of under 1 eV in the volume is within the method's error, so even its sign is unsure."]}, "run_times": {"this_property": ["r²SCAN+rVV10 relaxation in a fixed cell, 5 runs (9 atoms, 245 k-points): from 5 s (1 step) to 19 s (4 steps) on 16 vCPUs, summing to 62 s.", "r²SCAN+rVV10 single point with band energies, 3 runs (9 atoms, 4×4×4 k-mesh): from 19 s (bands at 36 k-points) to 26 s (bands at 45 k-points) on 4 vCPUs (Intel Xeon), summing to 66 s.", "Together these used 21 vCPU-minutes."]}}